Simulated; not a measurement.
{"formula": "Cu3N", "space_group": "Pm-3m", "property": "relaxed structure and ground state", "method": {"name": "rev-vdW-DF2", "program": "VASP 6.6.1", "in_general": "The crystal is relaxed with density functional theory in VASP, a plane-wave PAW code, using rev-vdW-DF2, a nonlocal van der Waals functional, with spin. DFT starts from a learned potential's guess (PET-MAD or PET-OMat) where that lies near the starting structure, and from the starting structure too where the guess goes far. A few collinear magnetic orders are tried wherever a moment survives, and the relaxation keeps the starting symmetry unless such an order lowers it. All this is at 0 K, for perfectly ordered crystals, without zero-point energy, spin–orbit coupling or a Hubbard U. VASP gives the energies, forces and stresses, and our own optimiser moves the atoms and the cell, with the stress corrected for the finite cutoff."}, "values": {"volume_Å3_per_atom": 13.81, "density_g_per_cm3": 6.15, "formation_energy_eV_per_atom": 0.252, "band_gap_eV": 0.24, "least_direct_gap_eV": 0.77, "magnetic_order": "none"}, "structure": {"cell": {"a": 3.809}, "sites": [["Cu", "3c", 0, 0.5, 0.5], ["N", "1b", 0.5, 0.5, 0.5]], "relaxed_in": "rev-vdW-DF2", "starting_structure": "a measured one from the Crystallography Open Database", "before_relaxation": {"space_group": "Pm-3m", "cell": {"a": 3.814}, "sites": [["Cu", "3c", 0, 0.5, 0.5], ["N", "1b", 0.5, 0.5, 0.5]]}}, "measured": ["Measured at an unlisted temperature: a = 3.814 Å (Zachwieja and Jacobs, Journal of the Less-Common Metals 161, 175, 1990; COD 1536894). The relaxed volume is 0.4% smaller."], "notes_on_the_results": {"notes": ["Relaxed Cu₃N: space group Pm-3m, 4 atoms in the primitive cell, 13.81 Å³ per atom, 6.15 g/cm³", "Neighbours: Cu has 2 N at 1.90 Å (180° apart) and 8 Cu at 2.69 Å. N has 6 Cu at 1.90 Å [NCu₆ octahedron].", "Formation energy: 0.252 eV per atom, from fcc Cu (space group Fm-3m) and N₂ molecules.", "Magnetism: no moments survive from a start with parallel spins.", "Band gap (rev-vdW-DF2): 0.24 eV, indirect, from R to M. The least direct gap is 0.77 eV, at a point near k = (0.5, 0.5, 0.25). Here k is in the reciprocal axes of the conventional cell."]}, "run_times": {"this_calculation": ["VASP, rev-vdW-DF2 single point, 2 runs (4 atoms): 12 s (5×5×5 k-mesh, spin-polarised, light settings) and 19 s (500 k-points) on 16 vCPUs (AMD EPYC).", "The learned potential PET-OMat, finite-difference Hessian to precondition DFT's relaxation (4 atoms): 8 s on 4 vCPUs (Intel Xeon).", "VASP, rev-vdW-DF2 relaxation (4 atoms, 5×5×5 k-mesh, 3 steps): 22 s on 16 vCPUs (AMD EPYC).", "VASP, rev-vdW-DF2 single point with band energies (4 atoms, 500 k-points, bands at 99 k-points): 26 s on 16 vCPUs (AMD EPYC).", "Together these used 22 vCPU-minutes."]}}